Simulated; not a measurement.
{"property": "formation energy and charge levels of a defect in a 2D semiconductor or insulator", "host": "monolayer WSe₂ (2H) under 2% biaxial compression", "formula": "WSe2", "defect": "I on a site of Se", "symbol": "I_Se", "series": ["Atoms on a site of Se, in monolayer WSe₂ under 2% biaxial compression, with what is put in changing", "I_Se in monolayer WSe₂, with the biaxial strain changing"], "method": "Plane-wave PAW DFT in our DFT code, on a free-standing monolayer that repeats only in its plane, with no symmetry and no vibrations. r²SCAN+rVV10 made 56 rough relaxations in a cell of 48 sites at one k-point, from different sites, remade bonds, random moves and net spins, and from the lowest neutral shapes among 120 relaxations in a learned potential. The search had no starts from the learned potential PET-MAD. In 3,051 other cases its starts gave a neutral form over 0.1 eV (4% of a typical gap) below the other first starts' in 1.0%, and such a form of another defect in 2.4%. That test covered only neutral states. r²SCAN+rVV10 relaxed the lowest few at each charge in the main cell of 108 sites at Γ, and HSE06, which has no dispersion here, relaxed the lowest few of those, and each charge's shape at the next. r²SCAN+rVV10 also tried HSE06's lowest. rev-vdW-DF2 relaxed only r²SCAN+rVV10's lowest, or failing that HSE06's. Each of these three functionals has its own lattice, which is strained and held. Forces were brought under 0.025 eV/Å. The charges from −2 to +2 were tried. The screened hybrid is a single point on HSE06's structure. It is r²SCAN with a share of exact exchange that follows the sheet's calculated screening, from 7% at short range to 100% at long range. Spin–orbit coupling is only in the values that name it, which are single points with any moment along the normal. Each listed charge's lowest state in the main cell was tested by our DFT code's search for lower electronic states. A charged cell is corrected to a lone defect by our own form of the dielectric-slab correction (after Komsa and others, Phys. Rev. X 4, 031044), with r²SCAN+rVV10's static polarisabilities and the far atoms' potentials.", "lab_check_and_known_error": "This kind missed its lab check for levels, sites and ionisation energies, and passed it for the type of doping. The levels were measured by tunnelling in Mo and W dichalcogenides on substrates, while these sheets are free, and are themselves uncertain by 0.1 to 0.35 eV. With spin–orbit shifts added, HSE06's one-electron levels missed 21 measured depths by 0.30 eV on average (14% of the gap, against a mark of 10%), mostly by being shallower, and ordered 87% of clearly different pairs rightly. Its charge transition levels missed 12 by 0.29 eV (15%), the screened hybrid's by 0.27 (14%), and both ordered only 55% rightly. HSE06 had the measured type of doping in 24 of 26 cases, and the site, shape or spin in 10 of 14, some of them measured on thicker crystals, and two hosts' ionisation energies missed by 3% on average. Before doubtful measurements were set aside those were 25 of 29, 10 of 15 and, for three hosts, 6%. No formation energy was checked against a measurement. In r²SCAN+rVV10, and mostly in Mo and W dichalcogenides, a cell about twice as large moved formation energies and levels by 0.02 eV on average (under 1% of the mean energy or gap), though a shallow carrier's can move by 0.2. In that functional VASP repeated 49 formation energies to 0.02 eV on average (0.7% of their mean size), and 99 levels to under 0.01 eV (0.3% of the gap). In 59 cases from across this kind, a search with three times the starts found an HSE06 state that was over 0.1 eV lower (4% of a typical gap) at 10 of 195 charges, by up to 0.85 eV, though at none in a Mo or W dichalcogenide.", "definitions": "A defect counts as named while its guests stay near their sites and no other atom leaves its own by most of a bond. Other defects of the same atoms, such as swaps, weren't searched in full. Charge transition levels are thermodynamic, between the lowest shapes and spins found at each charge, and include the weakly screened energy of charging a sheet in vacuum. Of the band gaps, only the screened hybrid's and G₀W₀'s have that energy too, so a level just beyond another method's edge (a negative depth) can be inside a free sheet's gap. The screened hybrid's depths can be a few tenths of an eV too large, as its gap is mostly wider than G₀W₀'s and lacks spin–orbit coupling. A substrate or a dielectric would narrow the gap, and make donors and acceptors shallower. A carrier spreads over the cell if its mean weight on the outer half of the atoms is over 60% of that on all. A charge that is only such a carrier isn't counted, and a method that doesn't hold a charge has no value for its levels. A defect that is positive at mid-gap acts as a donor, and one that is negative as an acceptor, while a neutral one may still be a deep trap. There two charges are given where a level lies within 0.1 eV, and a neutral defect's spread carrier counts as given up. The screening length is 2π times the in-plane polarisability. One-electron levels are Kohn–Sham eigenvalues above that method's valence band, aligned by the far atoms with no charge correction. They're among the ten bands on either side of the last filled one, less those that spread over the cell. Without spin or spin–orbit coupling each holds two electrons. HSE06's solid reservoirs have r²SCAN+rVV10's cells, which are scaled to its own minimum unless they hold layers, chains or molecules. In a limit that is rich in one of the host's elements, the monolayer sets the other's, and no further compound is considered. A method in which the monolayer is unstable against its elements has no such limits. Heights count from the bent sheet, and nearest atoms are in Å from the defect's middle, with z along the normal. Moments are Hirshfeld's. A small v is a vacancy.", "notes": ["At the charge +2, r²SCAN+rVV10 didn't hold a further hole at the defect.", "At the charge -1 the atoms ended as another defect than HSE06's, or didn't settle, in r²SCAN+rVV10, rev-vdW-DF2 and r²SCAN+rVV10 with spin–orbit coupling, so those values are left out.", "At the charge -2 an atom drifted away from the sheet in at least one method, so the levels and the stable charges leave it out.", "In HSE06 the charge -1 is stable over less than 0.15 eV, which is within the method's error."], "host_values": {"lattice_constants_Å": {"HSE06": [3.221], "r²SCAN+rVV10": [3.233], "rev-vdW-DF2": [3.238]}, "bonds_in_HSE06_Å": {"W–Se": [2.51]}, "band_gap_eV": {"HSE06": 2.15, "screened hybrid": 2.67, "r²SCAN+rVV10": 1.77, "rev-vdW-DF2": 1.55, "r²SCAN+rVV10 with spin–orbit coupling": 1.42}, "valence_band_from_the_vacuum_eV": {"HSE06": -5.4, "screened hybrid": -5.7, "r²SCAN+rVV10": -5.26, "rev-vdW-DF2": -5.24, "r²SCAN+rVV10 with spin–orbit coupling": -5.03}, "static_screening_length_in_r²SCAN+rVV10_Å": 43.5, "formation_energy_eV_per_formula_unit": {"HSE06": -1.9, "r²SCAN+rVV10": -1.58, "rev-vdW-DF2": -1.44}}, "formation_energy_when_neutral_eV": {"from solid I (Cmce) and solid Se (P3_121)": {"HSE06": 2.64, "r²SCAN+rVV10": 2.57, "rev-vdW-DF2": 2.4}, "on the two limits": "They are lower bounds, since a guest's own compounds with the host's elements may form first, which can raise them by several eV.", "W-rich, with I from solid I (Cmce)": {"HSE06": 1.69, "r²SCAN+rVV10": 1.78, "rev-vdW-DF2": 1.68}, "Se-rich, with I from solid I (Cmce)": {"HSE06": 2.64, "r²SCAN+rVV10": 2.57, "rev-vdW-DF2": 2.4}}, "charge_with_the_Fermi_level_at_mid_gap": {"HSE06": "+1", "screened hybrid": "+1"}, "charges_stable_within_the_gap": {"HSE06": [1, 0, -1], "screened hybrid": [1, 0, -1]}, "charge_transition_levels": [{"transition": "(+1/0)", "from_the_vacuum_eV": {"HSE06": -4.12, "screened hybrid": -4.19, "r²SCAN+rVV10": -4.21, "rev-vdW-DF2": -4.31, "r²SCAN+rVV10 with spin–orbit coupling": -4.21}, "above_the_valence_band_eV": {"HSE06": 1.28, "screened hybrid": 1.51, "r²SCAN+rVV10": 1.05, "rev-vdW-DF2": 0.92, "r²SCAN+rVV10 with spin–orbit coupling": 0.81}, "below_the_conduction_band_eV": {"HSE06": 0.87, "screened hybrid": 1.16, "r²SCAN+rVV10": 0.71, "rev-vdW-DF2": 0.62, "r²SCAN+rVV10 with spin–orbit coupling": 0.61}}, {"transition": "(0/-1)", "caution": "Some of these results are doubtful; see the notes after them.", "from_the_vacuum_eV": {"HSE06": -3.34, "screened hybrid": -3.44}, "above_the_valence_band_eV": {"HSE06": 2.06, "screened hybrid": 2.26}, "below_the_conduction_band_eV": {"HSE06": 0.09, "screened hybrid": 0.41}, "notes_on_the_results": {"caution": ["At the charge -1 the same atoms were 0.4 eV lower as another defect, in HSE06, which isn't counted."]}}], "agreement_of_the_methods": "HSE06, r²SCAN+rVV10 and rev-vdW-DF2 agree on the sign of the formation energy from the elements, and span 0.24 eV, or 9% of the largest. HSE06 and screened hybrid agree on its charge at mid-gap. From the vacuum, the 4 functionals' (+1/0) levels span 0.19 eV, or 9% of HSE06's gap. From the vacuum, the 2 functionals' (0/-1) levels span 0.10 eV, or 5% of HSE06's gap.", "states": [{"charge": 1, "method": "HSE06", "net_spin_μB": 0, "structure": "One I lies 0.30 Å outwards from a site of Se, with 3 W at 2.73 Å.", "Bader_charges_e": ["I -0.20"], "one_electron_levels_in_the_gap_eV": {"HSE06": ["1.89 (×2): empty, 53% on W, 38% on Se, 10% on I"], "r²SCAN+rVV10 with spin–orbit coupling": ["1.19 (×2): empty", "1.27 (×2): empty"]}, "charge_correction_eV": 0.8, "nearest_atoms": ["I 0.00 0.00 2.05", "W 0.00 -1.89 0.09", "W -1.64 0.95 0.09", "W 1.64 0.95 0.09", "Se 0.00 0.00 -1.55", "Se 1.64 -2.84 1.74", "Se 3.28 0.00 1.74", "Se -3.28 0.00 1.74", "Se -1.64 -2.84 1.74", "Se -1.64 2.84 1.74", "Se 1.64 2.84 1.74"]}, {"charge": 0, "method": "HSE06", "net_spin_μB": 1, "structure": "One I lies 0.50 Å outwards and 0.10 Å sideways from a site of Se, with 3 W at 2.79 (×2) and 3.02 Å.", "largest_moments_μB": ["W 0.53", "I 0.13", "W 0.09", "W 0.09"], "Bader_charges_e": ["I -0.28"], "one_electron_levels_in_the_gap_eV": {"HSE06": ["1.15: up, filled, 56% on W, 28% on Se, 15% on I", "1.97: up, empty, 52% on W, 40% on Se, 8% on I", "2.03 (×2): down, empty, 52% on W, 42% on Se, 6% on I"], "r²SCAN+rVV10 with spin–orbit coupling": ["1.01: filled", "1.31 (×2): empty"]}, "nearest_atoms": ["I 0.00 0.00 2.23", "W -1.61 0.84 0.11", "W 1.61 0.84 0.11", "W 0.00 -2.02 -0.02", "Se 1.64 2.74 1.75", "Se -1.64 2.74 1.75", "Se 1.60 -2.92 1.70", "Se -1.60 -2.92 1.70", "Se 0.00 -0.09 -1.57", "Se 3.27 -0.11 1.74", "Se -3.27 -0.11 1.74"]}, {"charge": -1, "method": "HSE06", "net_spin_μB": 2, "structure": "One I lies 1.00 Å outwards and 0.19 Å sideways from a site of Se, with 3 W at 3.00 and 3.39 (×2) Å.", "largest_moments_μB": ["W 0.65", "W 0.65", "I 0.24", "W 0.08", "W -0.07"], "Bader_charges_e": ["I -0.38"], "one_electron_levels_in_the_gap_eV": {"HSE06": ["0.87: up, filled, 56% on W, 25% on Se, 19% on I", "1.00: up, filled, 62% on W, 30% on Se, 9% on I", "1.94: down, empty, 55% on W, 34% on Se, 11% on I"]}, "charge_correction_eV": 0.8, "nearest_atoms": ["I 0.00 0.00 2.71", "W 1.37 0.79 0.15", "W -0.15 -1.97 -0.05", "W -1.78 0.86 -0.05", "Se -3.35 -0.08 1.66", "Se -1.74 -2.86 1.66", "Se -1.79 2.67 1.68", "Se 1.42 -2.89 1.68", "Se 3.09 -0.11 1.74", "Se 1.45 2.73 1.74", "Se -0.15 -0.08 -1.66"], "next_states_found": [{"higher_by_eV": {"HSE06": 0.05}, "net_spin_μB": 2, "structure": "One I lies 0.58 Å outwards from a site of Se, with 3 W at 2.96 Å."}]}], "run_times": ["r²SCAN+rVV10 single point in our DFT code (48 atoms): 22 s on 4 vCPUs (AMD EPYC).", "r²SCAN+rVV10 rough relaxations of the search, up to eight in turn, in our DFT code, 16 runs (48 atoms): 37 to 8,792 s each on 4 vCPUs (AMD EPYC 9755).", "relaxations with a learned potential, and not DFT (48 atoms): 6 s on one shared H100.", "r²SCAN+rVV10 single point in our DFT code, 6 runs (108 atoms): 74 to 222 s each on 16 vCPUs (AMD EPYC 9755, Intel Xeon, Intel Xeon 6975P-C).", "r²SCAN+rVV10 relaxation in our DFT code, 9 runs (108 atoms): 98 to 3,574 s each on 16 vCPUs (AMD EPYC 9755).", "HSE06 single point in our DFT code (108 atoms): 206 s on 16 vCPUs (Intel Xeon).", "HSE06 relaxation in our DFT code, 14 runs (108 atoms): 13 to 189 s each on one H100.", "HSE06 search for a lower electronic state in our DFT code, 5 runs (108 atoms): 40 to 65 s each on one H100.", "r²SCAN+rVV10 search for a lower electronic state in our DFT code, 5 runs (108 atoms): 478 to 806 s each on 16 vCPUs (AMD EPYC 9755).", "screened hybrid single point in our DFT code (108 atoms): 26 s on one H100.", "screened hybrid single point with a search for a lower electronic state in our DFT code, 4 runs (108 atoms): 40 to 141 s each on one H100.", "rev-vdW-DF2 single point in our DFT code (108 atoms): 39 s on 16 vCPUs (Intel Xeon).", "rev-vdW-DF2 relaxation with a search for a lower electronic state in our DFT code, 4 runs (108 atoms): 114 to 727 s each on 16 vCPUs (AMD EPYC 9755).", "r²SCAN+rVV10 spin–orbit single point in our DFT code (108 atoms): 21 s on one H100.", "r²SCAN+rVV10 spin–orbit single point with a search for a lower electronic state in our DFT code, 4 runs (108 atoms): 22 to 58 s each on one H100."]}